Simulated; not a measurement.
{"fragment": "SiICH2CHCH2", "formula": "SiC3H5I", "face": "δ-Ni₂Si(100)", "about": "Part of a network of reactions for the thermal atomic layer deposition of Ni2Si on itself. The slab was cut from the crystal at rev-vdW-DF2's lattice (a = 5.016, b = 3.715, c = 7.040 Å), and is 6.9 Å thick, with its lowest 44% of atoms held and Ni outermost. In rev-vdW-DF2 it had the lowest surface energy, by only 1 to 3%, of 57 endings of 9 low-index faces that aren't polar, each in its smallest cell, at chemical potentials midway between those of the film's equilibria with its two neighbouring solids. In rev-vdW-DF2's tests of this slab with Cl, CO and an adatom, a finer k-mesh than the energies' moved an energy of adsorption by up to 0.007 eV (0.5%), a wider cell (where the site was the same) by 0.009 eV (0.7%), and more held layers by 0.07 eV (5.0%), where the percentages are of those energies' mean size. The film is taken to be this form of the crystal, though it may grow in another, or be amorphous.", "method": "Plane-wave PAW DFT. rev-vdW-DF2 made the structures and vibrations, from starts that learned potentials proposed, and r²SCAN+rVV10, optB88-vdW and RPBE are single points on those structures. optB88-vdW is close kin to rev-vdW-DF2, so their agreement shows little, and RPBE has no dispersion, so it binds large fragments too weakly. A star marks what is adsorbed. Each fragment is alone in its cell on a clean face, where a film that grows is crowded and rough. Energies are electronic, with no zero-point energy unless they say so. The slab is Ni48Si24, with its lowest 32 atoms held, in a cell of 1.05 nm² by 22.5 Å, with a dipole correction. Its k-mesh is 2×2 shifted for structures and 3×3 for energies, which are extrapolated from a Gaussian smearing of 0.2 eV. Each energy had a search for lower electronic states. rev-vdW-DF2's also tested for a magnet, and the other methods have spin only where it found one. Free molecules and solids were relaxed in rev-vdW-DF2 too, in cells and meshes of their own, and each method has one cutoff for them and the slab. Atoms count as bonded within 1.22 times the sum of their covalent radii plus 0.1 Å, and hollows of different stacking aren't told apart. Wavenumbers are with the slab held still, so by the reduced mass the stretch of a bond to one of its atoms is too low, by up to about half where that atom is much the lighter.", "search": "The learned potential PET-MAD relaxed 112 starts, which were made by docking it at random sites. It then tried 96 changes to the lowest. Another learned potential relaxed 144 more starts. DFT relaxed 5 of the proposed structures.", "known_errors": ["Against 9 binding energies of H, O and small molecules on Ru, Rh and Ir, derived from measurements, the mean absolute error was 0.33 eV (29% of the mean size) in rev-vdW-DF2, 0.49 (43%) in r²SCAN+rVV10, 0.33 (29%) in optB88-vdW and 0.29 (25%) in RPBE. In rev-vdW-DF2, all of them were too strong. RPBE's error is mostly that of NH₃ and two alkanes, which it binds too weakly or not at all. In rev-vdW-DF2, 7 differences between them of over 0.2 eV (0.61 on average) were 25% off, and 100% had the right sign. So rev-vdW-DF2 missed our pass mark (0.2 eV and 25%, with differences under 50% off and 85% right in sign). Trends between faces are barely tested. No measured case had a halogen, a precursor or a large ligand, or was on Mo or a compound.", "A random 75 early fragments were searched again, about three times as hard and from another seed. In rev-vdW-DF2 that found a state over 0.1 eV lower (3% of a mean formation energy) in 6 of them, by at most 0.8 eV. The larger ones among them had had about 50 to 65 starts on PET-MAD, where later ones have 112."], "first_starts_that_became_something_else_on_PET-MAD": {"SiCH2CHCH2* + I*": 42, "cyclo[CH(CH2)CH2Si]* + I*": 3, "CH2CHCH2* + SiI*": 3, "CH2CHCH2* + I* + Si*": 1, "others": 1}, "formation_energy_eV": {"reaction": "3 CH4(g) + SiH4(g) + HI(g) → SiICH2CHCH2* + 6 H2(g)", "rev-vdW-DF2": -0.28, "r²SCAN+rVV10": -0.19, "optB88-vdW": -0.15, "RPBE": 1.42, "range": "1.70 eV, 333% of their mean size (0.13 eV without RPBE)", "signs": "differ, but only by RPBE's"}, "in_rev-vdW-DF2": {"bonded": "C to 1 Ni (×2); Si to 3 Ni and 2 Si; I to 1 Ni", "bonds_to_the_slab_Å": {"C1–Ni(s)": [2.04], "C4–Ni(s)": [2.13], "Si9–Ni(s)": [2.25, 2.34, 2.44], "Si9–Si(s)": [2.86, 2.88], "I10–Ni(s)": [2.55]}, "own_bonds_Å": {"C1–C4": 1.42, "C4–C6": 1.51, "C6–Si9": 1.93, "Si9–I10": 2.7}, "bader_charge_e": 0.06, "bader_charges_e": {"C1": -0.14, "C4": -0.11, "C6": -0.63, "Si9": 1.08, "I10": -0.31}, "work_function_eV": {"clean": 4.95, "with_it": 4.59}, "d_band_centre_of_the_bonded_atoms_when_clean_eV": -1.55, "largest_move_of_a_slab_atom_Å": 0.63, "wavenumbers_cm-1": "33 47 99 110 147 199 215 234 285 341 388 428 647 686 747 880 896 934 1034 1113 1165 1201 1342 1369 1444 2908 2947 3005 3013 3096", "poses_and_their_eV_above_it_on_the_structures_mesh": [["C to 1 Ni (×2); Si to 3 Ni and 2 Si; I to 1 Ni", 0.0], ["C to 1 Ni (×2); Si to 2 Ni and 1 Si; I to 1 Ni", 0.23], ["C to 1 Ni (×2); Si to 2 Ni and 1 Si; I to 1 Ni", 0.26], ["C to 1 Ni (×2); Si to 2 Ni and 1 Si; I to 1 Ni", 0.36], ["C to 1 Ni (×2); Si to 3 Ni and 2 Si; I to 1 Ni", 0.42]], "structure_Å": "C1 0.00 0.00 1.95; H2 0.21 -1.03 2.26; H3 -0.96 0.40 2.28; C4 1.08 0.89 1.76; H5 0.88 1.96 1.92; C6 2.51 0.47 2.00; H7 2.65 -0.59 1.72; H8 2.74 0.55 3.08; Si9 3.88 1.48 1.08; I10 3.75 3.74 2.54; Ni(s) 0.16 0.28 -0.06; Ni(s) 3.83 1.50 -1.37; Si(s) 4.41 -0.70 -0.69; Si(s) 1.64 1.92 -0.68; Ni(s) 5.81 0.98 0.04; Ni(s) 3.24 3.48 0.05"}, "run_times": ["a search for a fragment's poses with the learned potential PET-MAD (82 atoms): 774 s on 16 vCPUs (Intel Xeon).", "relaxations with a learned potential, and not DFT (82 atoms): 19 s on one shared H100.", "rev-vdW-DF2 relaxation of a slab, 6 runs (72 to 82 atoms): 23 to 272 s each on 16 vCPUs (AMD EPYC, Intel Xeon).", "rev-vdW-DF2 single point on a slab, with a search for lower electronic states, 3 runs (72 to 82 atoms): 21 to 796 s each on 16 vCPUs (AMD EPYC).", "r²SCAN+rVV10 single point on a slab, with a search for lower electronic states, 2 runs (72 to 82 atoms): 89 to 178 s each on 16 vCPUs (AMD EPYC).", "optB88-vdW single point on a slab, with a search for lower electronic states, 2 runs (72 to 82 atoms): 32 to 122 s each on 16 vCPUs (AMD EPYC, Intel Xeon).", "RPBE single point on a slab, with a search for lower electronic states, 2 runs (72 to 82 atoms): 26 to 53 s each on 16 vCPUs (AMD EPYC).", "rev-vdW-DF2 force constants of an adsorbate by finite differences in the DFT code, 2 runs (82 atoms): 381 to 712 s each on 16 vCPUs (AMD EPYC, Intel Xeon)."]}